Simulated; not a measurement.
{"formula": "BaPd2O3", "space_group": "I4_1/amd", "property": "surface energy and band edges", "of": {"face": "(1 0 1)", "termination": "half a plane of Pd, with BaO at 0.64 Å beneath it as cut"}, "method": {"name": "r²SCAN on a slab, with HSE06 for the band edges that are marked so", "program": "dft", "known_error": "In our tests on ten faces, ionisation energies were on average 0.4 eV off in HSE06 and 0.8 in r²SCAN, and up to 1.1 and 1.7 too low (MgO), and seven faces' affinities 0.3 and 0.4 eV off on average, and up to 0.9 and 1.2; the surface energy is untested."}, "notes": ["The band edges are the crystal's own, and leave out the face's states in the gap.", "The cut leaves half of one plane on each side, and a face that ends in a whole plane can have very different values.", "The cut breaks 11.0 Ba–O (2.65 to 2.96 Å) and 5.5 Pd–O (2.00 to 2.03 Å) bonds per nm², for the two new faces together.", "The slab is bare and stoichiometric. A learned potential (PET-OMat) chose its cut and starting positions, from which r²SCAN relaxed it, with its middle held. A reconstruction may have been missed.", "The remaining notes are on the crystal's structure and ground state.", "In our tests on compounds of Rh, Ir, Pd, Pt or Au with oxygen or a halogen, the gap in r²SCAN was typically 30 to 50% narrower than HSE06's, which may itself be too wide."], "caution": "Some of these results are doubtful; see the notes after them.", "structure": {"origin_choice": 2, "cell": {"a": 5.927, "c": 10.767}, "sites": [["Ba", "4a", 0, 0.75, 0.125], ["Pd", "8d", 0, 0, 0.5], ["O", "4b", 0, 0.25, 0.375], ["O", "8e", 0, 0.25, 0.1212]], "relaxed_in": "r²SCAN", "starting_structure": "a guess, made by putting other elements into another crystal's structure, and relaxing or resizing it with learned potentials", "slab": {"atoms": 72, "thickness_A": 15.6, "surface_cell": {"a": 6.82, "b": 10.81, "gamma": 98.9}}}, "values": {"surface_energy_J_per_m2": 1.25, "ionisation_energy_eV": 3.3, "electron_affinity_eV": 2.05, "ionisation_energy_hse06_eV": 3.61, "electron_affinity_hse06_eV": 0.85, "gap_at_face_eV": 0.22, "empty_surface_states_below_conduction_bottom_eV": 1.04, "tensile_surface_stress_averaged_over_directions_N_per_m": 0.6, "outer_atoms_move_out_from_slab_middle_A": {"Pd": -0.04}}, "ground_state": {"method": "r²SCAN", "program": "dft", "energy_above_hull_meV_per_atom": 9, "magnetic_order": "none"}, "notes_on_the_results": {"notes": ["HSE06 changes the step in potential across the face by 0.6 eV, far more than usual, so its band edges are less sure.", "The surface stress isn't converged with thickness: a thinner slab gives 0.3 N/m.", "Another cut of this face, which the learned potential puts about as low or lower, wasn't calculated to the end or failed a check.", "The remaining notes are on the crystal's structure and ground state.", "The crystal's relaxation began in space group P4_12_12 with 24 atoms in the primitive cell, and ended within 0.03 Å of the higher symmetry of space group I4_1/amd."]}, "run_times": {"this_property": ["The learned potential PET-OMat, first guess at the structure, which DFT may not use (12 atoms): 10 s on 4 vCPUs (AMD EPYC).", "The learned potential PET-OMat, screening and relaxations of candidate slabs, 4 runs (at most 128 atoms): from 1.7 min (1 face) to 7.7 min (12 faces) on 16 vCPUs (AMD EPYC), summing to 13 min.", "r²SCAN single point, 12 runs: from 12 s (48 atoms, 6 k-points, cell with vacuum) to 1.7 min (72 atoms, 40 k-points, cell with vacuum) on 16 vCPUs, summing to 10 min.", "r²SCAN single point, 7 runs: from 7 s (12 atoms, 80 k-points) to 95 s (36 atoms, 9 k-points, cell with vacuum) on 4 vCPUs, summing to 3.6 min.", "r²SCAN relaxation in a fixed cell, 7 runs (cell with vacuum): from 9 s (24 atoms, 9 k-points, 7 steps) to 4.8 min (72 atoms, 24 k-points, 6 steps) on 16 vCPUs, summing to 9.2 min.", "r²SCAN single point with band energies, 3 runs (cell with vacuum): from 50 s (60 atoms, 9 k-points, bands at 20 k-points) to 6.7 min (72 atoms, 40 k-points, bands at 17 k-points) on 16 vCPUs, summing to 9.3 min.", "r²SCAN single point with band energies (12 atoms, 75 k-points, bands at 1 k-point): 13 s on 4 vCPUs (Intel Xeon).", "HSE06 single point with band energies (12 atoms, 75 k-points, bands at 3 k-points): 42 s on 16 vCPUs (Intel Xeon).", "HSE06 single point, 3 runs (cell with vacuum): from 33 s (36 atoms, 4 k-points) to 2.1 min (48 atoms, 6 k-points) on 16 vCPUs, summing to 3.5 min.", "Together these used 13 vCPU-hours.", "These runs were for 5 cuts of its faces together."]}}